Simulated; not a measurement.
{"formula": "RbUOBr4", "space_group": "C2/m", "property": "refractive index and optical absorption", "method": {"name": "r²SCAN+rVV10 by independent particles, moved to HSE06's gap, without excitons, local fields, phonons or spin–orbit coupling", "program": "dft", "known_error": "We have no test on magnets, and in our tests on 54 other crystals with direct gaps over 1.2 eV, it missed the refractive index measured below the gap by 3% on average."}, "notes": ["Spin–orbit coupling, which is left out, splits a partly filled f shell, and may change the gap and this spectrum markedly.", "The onsets share the error of HSE06's gap. We have no test on such magnets, and in our tests on four magnetic dioxides of actinides HSE06 missed the measured gap by 0.3 eV on average.", "The remaining notes are on the crystal's structure and ground state.", "A partly filled 5f shell has several states in r²SCAN, and a calculation can end in one that is up to 0.1 eV per atom above the lowest, with another gap and another ranking of the magnetic orders.", "The ground state's moments on uranium are the spins alone, without the orbital moments that spin–orbit coupling brings. The real moments on uranium, and their order, may be quite different, or they may vanish.", "r²SCAN puts the filled 5f levels of uranium too high and the empty ones too low, so the real gap may be much wider than r²SCAN's, as it was by 1.5 to 2 eV in our tests of three dioxides.", "With spin–orbit coupling a gap in r²SCAN+rVV10 is usually too narrow, so it needn't be nearer the real one than the gap without.", "r²SCAN+rVV10 can choose the wrong magnetic order, or give one to a crystal that really has none."], "caution": "Some of these results are doubtful; see the notes after them.", "values": {"refractive_index_at_long_wavelengths": 1.89, "electronic_permittivity": 3.56, "refractive_index_at_589_nm": 1.94, "refractive_index_at_589_nm_by_polarisation": {"along b": 1.85, "nearly perpendicular to the bc plane": 1.97, "at 9° from c": 2.01}, "birefringence_at_long_wavelengths": 0.129, "birefringence_at_589_nm": 0.158, "abbe_number": 22, "onset_of_direct_absorption_at_1_per_μm_eV": 4.0, "onset_above_band_gap_eV": 0.82, "onset_of_direct_absorption_at_10_per_μm_eV": 4.08, "direct_absorption_at_589_nm_per_μm": 0, "efficiency_of_an_ideal_solar_cell_0.5_μm_thick_by_direct_absorption_percent": 0.2}, "structure": {"cell": {"a": 13.442, "b": 4.124, "c": 8.132, "beta": 108.06}, "sites": [["Rb", "2a", 0, 0, 0], ["U", "2d", 0, 0.5, 0.5], ["O", "2c", 0, 0, 0.5], ["Br", "4i", 0.3499, 0, 0.1824], ["Br", "4i", 0.3541, 0, 0.6699]], "relaxed_in": "r²SCAN+rVV10", "starting_structure": "a guess, made by putting other elements into another crystal's structure, and relaxing or resizing it with learned potentials"}, "ground_state": {"method": "r²SCAN+rVV10", "program": "dft", "energy_above_hull_meV_per_atom": 0, "magnetic_order": "antiferromagnetic"}, "notes_on_the_results": {"notes": ["Every transition is moved up by 1.70 eV, which makes the least direct gap 3.23 eV, as in HSE06. The band gap in HSE06 is 3.19 eV, and without phonons nothing is absorbed between the two.", "The transition across r²SCAN+rVV10's least direct gap is forbidden or nearly so: its Kane energy 2|p|²/m is under 0.01 eV. No transition at that point up to 3.0 eV higher has a mean Kane energy of 1 eV.", "Direct absorption that is under 1 per μm, but can still matter in a thick piece, begins at the least direct gap of 3.23 eV.", "Some polarisation reaches 1 per μm at 3.99 eV, and at 4.13 eV all of them do, a spread of 0.14 eV. The first polarisation lies at 3° from a and the last along b, 89° apart.", "Up to 10 eV, the mean ε₂, smoothed by 0.1 eV, has peaks of 3.4 at 4.8 eV, 2.5 at 6.2 eV, 3.4 at 7.7 eV and 2.7 at 8.5 eV.", "Sunlight (AM1.5G) offers 1.1 mA/cm² above the band gap of 3.19 eV, of which a film 500 nm thick on a mirror, with no reflection at its front, absorbs 0.1. With only the radiative loss of a perfect absorber with that gap, a film's efficiency would be 0.2%. That is as uncertain as the absorption near the edge.", "The shift exceeds the gap that it corrects, so the strength of the absorption near the edge is uncertain. Where that absorption is strong, the index is uncertain too, even at long wavelengths. In a magnet one shift for all transitions is crude, and those within an ion's own shell, which colour many such crystals, are missing. Local fields would lower the index and the absorption most for light polarised perpendicular to its layers. In our tests on four layered semiconductors, that index less the one within the layers was 0.2 to 0.6 too high, so a large birefringence may be half the real one, and a small one many times too small or of the wrong sign. With uranium, spin–orbit coupling could lower the edge by anything from almost nothing to about 1.2 eV, and no value from this spectrum is corrected for that. If p, d or f levels of uranium form a band edge, spin–orbit coupling mixes them, which can brighten a weak or forbidden transition, though not one that parity forbids, and can shrink the spread between polarisations. r²SCAN+rVV10 misplaces the f levels of uranium, so the transitions from or to them are unreliable."]}, "run_times": {"this_property": ["HSE06 single point with band energies, 2 runs (14 atoms, 3×3×3 k-mesh, bands at 8 k-points, spin-polarised): 5.3 to 5.5 min each on 32 vCPUs (AMD EPYC).", "PBEsol+U single point, 2 runs (14 atoms, 8 k-points, spin-polarised): 10 to 15 s each on 4 vCPUs (AMD EPYC).", "PBEsol+U search for the lowest filling of the orbitals (14 atoms, 8 k-points, spin-polarised, light settings): 29 s on 4 vCPUs (AMD EPYC).", "r²SCAN+rVV10 single point with independent-particle optics, 2 runs (14 atoms, 120 k-points, spin-polarised): 68 s (1 k-point for the optics, 51 empty bands) and 14 min (99 empty bands, k·p interpolation between the k-points) on 16 vCPUs (AMD EPYC).", "Together these used 9.8 vCPU-hours."]}}